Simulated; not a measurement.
{"formula": "La3AlSn", "space_group": "C2/m", "property": "electric field gradients and quadrupole couplings", "method": {"name": "r²SCAN", "program": "dft", "known_error": "In our tests on 74 crystals, none a known magnet or with a U, 83 quadrupole couplings lay typically 10% from the measured ones, but small ones can be far off, and in four salts with nearly degenerate d orbitals Fe's Mössbauer splittings were mostly 1.6 to 3 times too large."}, "notes": ["The gradients are for atoms at rest. Vzz is the tensor's principal value of largest size. A coupling is the size of eQVzz/h, for the isotope's tabulated quadrupole moment Q (Stone, IAEA, INDC(NDS)-0833, 2021). A site's number counts its element's sites in the structure's order.", "Spin–orbit coupling is left out, which can move the gradients at and beside Sn. In our tests it moved some heavy elements' by next to nothing, and Bi's in Bi₂Se₃ by over half.", "At La1, La2, La3 and Sn, a coarser mesh of k-points may change the gradient by up to a quarter, or by 0.04 × 10²¹ V/m² where it is small.", "The gradients are those of the magnetic state, whose order, uneven filling of the orbitals or slight distortion can give a site a gradient or an asymmetry that the structure's symmetry forbids. Where it makes a site's atoms differ, the largest is given. An NQR line leaves out the hyperfine field of that order, which would split it.", "The remaining notes are on the crystal's structure and ground state.", "r²SCAN can give a metal moments that are too large, or that the real one lacks, and can choose the wrong order."], "caution": "Some of these results are doubtful; see the notes after them.", "structure": {"cell": {"a": 16.828, "b": 4.371, "c": 9.03, "beta": 95.67}, "sites": [["La", "4i", 0.0472, 0, 0.1741], ["La", "4i", 0.2382, 0, 0.8125], ["La", "4i", 0.4051, 0, 0.4456], ["Al", "4i", 0.2136, 0, 0.4342], ["Sn", "4i", 0.3931, 0, 0.0768]], "relaxed_in": "r²SCAN", "starting_structure": "a calculated one from the Alexandria database"}, "values": {"sites": {"La1": {"Vzz_1e21_V_per_m2": 11.9, "asymmetry": 0.11, "isotope": "139La", "quadrupole_coupling_size_MHz": 59.1, "highest_NQR_line_MHz": 12.7}, "La2": {"Vzz_1e21_V_per_m2": 5.39, "asymmetry": 0.24, "isotope": "139La", "quadrupole_coupling_size_MHz": 26.9, "highest_NQR_line_MHz": 5.72}, "La3": {"Vzz_1e21_V_per_m2": 14.5, "asymmetry": 0.27, "isotope": "139La", "quadrupole_coupling_size_MHz": 72.2, "highest_NQR_line_MHz": 15.4}, "Al": {"Vzz_1e21_V_per_m2": -0.9, "asymmetry": 0.83, "Vzz_axis": "at 87° to its shortest bond (to Al)", "isotope": "27Al", "quadrupole_coupling_size_MHz": 3.21, "highest_NQR_line_MHz": 0.872}, "Sn": {"Vzz_1e21_V_per_m2": -3.03, "asymmetry": 0.63}}}, "ground_state": {"method": "r²SCAN", "program": "dft", "energy_above_hull_meV_per_atom": 78, "magnetic_order": "ferromagnetic", "kind_of_order_is_decided_in_this_method": false}, "notes_on_the_results": {"notes": ["By Löwdin's projections, Al's p orbital along the axis of Vzz holds 0.84 electrons, and the two across it 0.77 each on average. These counts move charge from anions to cations, so they compare only between sites with like neighbours, and to about 0.03 electron. In our tests an imbalance of under 0.2 electron followed the gradient poorly.", "Where the asymmetry is near 1, Vzz's sign and axis say little.", "The remaining notes are on the crystal's structure and ground state.", "The magnetic order is undecided, since the lowest states are too close to rank with confidence."]}, "run_times": {"this_property": ["r²SCAN single point with electric field gradients, 2 runs (10 atoms, spin-polarised): 96 s (1,250 k-points) and 2.6 min (600 k-points) on 16 vCPUs.", "r²SCAN single point (10 atoms, 288 k-points, spin-polarised): 55 s on 16 vCPUs (AMD EPYC).", "Together these used 83 vCPU-minutes."]}}